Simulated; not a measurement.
{"formula": "Sr4Se3S", "space_group": "P2/c", "property": "orbital make-up of the electronic states", "method": {"name": "r²SCAN+rVV10, with Löwdin's projections of the states", "program": "our DFT code", "known_error": "In our tests on 61 crystals, our DFT code and VASP agreed within 0.05 eV on a centre and 1 point on a share nine times in ten, but another choice of orbitals often changes a share by 10 to 60% of itself, and typically moves a centre by 0.1 eV, or by 0.3 for an early metal's d and 0.7 for a metal's p."}, "notes": ["Our DFT code projects the states on free atoms' orbitals, made orthogonal by Löwdin's method, and our own script averages over energy, so counts and shares are approximate.", "A shell's centre is the mean energy of the middle 80% of its filled states, over all its element's atoms, and its marks are the means around their 10% and 90% points. Its count includes its share of the bonds, so a formally empty shell has one too.", "Energies are from the valence-band top, and states are counted down to −17 eV. A shell may have gaps between its marks, so its centre is a mean and needn't be a level. Weight in a distant band can pull a mark far out, and the centre too.", "The shares of the highest filled and the lowest empty state are means over any states that are degenerate with them. Those within 0.3 eV can differ, since a flatter band nearby can outweigh that state.", "The rest of the states lies in shells that aren't named, such as most elements' outer s, or in no orbital, as between the atoms. Most metals' empty p shells aren't projected on, so their neighbours' counts and shares take in part of that weight.", "The empty d shell of Sr is projected on for the shares, and not for the counts.", "The d shell of Sr is wide enough to take in part of the neighbours' states, so its weight in the filled states can be too high.", "These states are calculated without spin–orbit coupling, which would split Se 4p.", "The remaining notes are on the crystal's structure and ground state.", "The gap in r²SCAN+rVV10 is typically 20 to 30% too narrow, by our tests."], "values": {"filled_shells": {"Se 4p": {"electrons_per_atom": 5.5, "centre_eV": -1.14, "lower_mark_eV": -2.1, "upper_mark_eV": -0.5}, "S 3p": {"electrons_per_atom": 5.5, "centre_eV": -1.36, "lower_mark_eV": -2.1, "upper_mark_eV": -0.8}}, "shares_within_0.3_eV_of_the_valence_band_top_percent": {"Se 4p": 79, "S 3p": 14, "Sr 4d": 6, "the rest": 2}, "shares_within_0.3_eV_of_the_conduction_band_bottom_percent": {"Sr 4d": 95, "Se 4p": 2, "the rest": 3}, "shares_of_the_highest_filled_state_percent": {"Se 4p": 83, "S 3p": 15, "Sr 4d": 1, "the rest": 1}, "shares_of_the_lowest_empty_state_percent": {"Sr 4d": 98, "the rest": 2}}, "structure": {"cell": {"a": 7.578, "b": 8.75, "c": 7.574, "beta": 109.48}, "sites": [["Sr", "4g", 0.2516, 0.1286, 0.0039], ["Sr", "4g", 0.2567, 0.3786, 0.4987], ["Se", "2e", 0, 0.1258, 0.25], ["Se", "2e", 0, 0.6242, 0.25], ["Se", "2f", 0.5, 0.8742, 0.25], ["S", "2f", 0.5, 0.3761, 0.25]], "relaxed_in": "r²SCAN+rVV10", "starting_structure": "a calculated one from the Alexandria database"}, "ground_state": {"method": "r²SCAN+rVV10", "program": "our DFT code", "energy_above_hull_meV_per_atom": 5, "magnetic_order": "none"}, "run_times": {"this_property": ["Our DFT code, r²SCAN+rVV10 single point with density of states, 2 runs (16 atoms, 48 k-points, 448-point k-mesh for the density of states): 51 to 64 s each on 16 vCPUs (AMD EPYC).", "Of these, the runs added for the analysis of the shells (methods run: r²SCAN+rVV10) used 17 vCPU-minutes.", "Of these, the runs added for the analysis of the band edges (methods run: r²SCAN+rVV10) used 14 vCPU-minutes.", "A calculation may also rest on runs that weren't added for it."]}}